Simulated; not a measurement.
{"property": "segregation of a dopant, solute or vacancy to a planar fault", "host": "Cu", "host_structure": "fcc", "fault": "coherent twin boundary on (1 1 1)", "guest": "S on a site of Cu", "series": ["Guests on sites of Cu at the coherent twin boundary on (1 1 1) in fcc Cu"], "definition": "A segregation energy is that of the cell with the guest at a site, less that with it at the reference, 8.3 Å from the fault's middle. A negative one means that the fault binds the guest.", "method": "r²SCAN, with plane waves and PAW, in a fixed periodic cell of 192 sites, in which the faults lie 17 Å apart and the guest 8.8 Å from its images. The learned potential PET-MAD, which knows no charge, relaxed 15 starts, with the guest or its neighbours pushed off each site. r²SCAN relaxed every atom, from each ideal site, keeping each start's symmetry. The plane waves faded out smoothly about a cutoff of 450 eV, with Gaussian smearing of 0.2 eV, and energies are taken to zero width. It was relaxed on 4×4×1 k-points, and its energy is on 7×7×2. The DFT code's search for lower electronic states ran on each final structure, on the coarser mesh, and included magnetic ones. PBEsol and RPBE repeated the main sites as single points on r²SCAN's structures, at 360 and 360 eV. The structures were scaled by 0.997 for PBEsol and 1.027 for RPBE, which brings the pure host to that functional's own volume. There is no spin–orbit coupling, and no vibration or temperature. Neighbours are listed out to 3.08 Å, or to 1.22 times the nearest one's distance if that is more.", "known_errors": "No segregation energy has been checked directly. The changes that they imply in an intrinsic fault's energy missed their check against four measured alloys of Cu and Ag, with 5 to 10% of solute: all fell, as measured, but the median error was 75% (8 mJ/m²), and the three of Cu fell too far. Wider or longer cells, or denser k-meshes, moved the energies of ten substitutional solutes in nonmagnetic elemental metals by 0.005 eV (5%) on average, and at most by 0.02. Larger cells weren't tried in compounds. A search with three times the starts and no symmetry changed one of 13 cases drawn at random, none of them an interstitial, by over 0.01 eV. That was Ni in TiN, by 0.06, which can leave its site in several directions. A metal's expansion is an estimate, corrected by the finer mesh's stress and a guessed stiffness, and can differ by 0.05 Å from its relaxed structure's.", "segregation_energy_on_the_site_nearest_the_fault's_middle_eV": {"r2SCAN": -0.073, "PBEsol": -0.072, "RPBE": -0.063}, "agreement": "The methods agree on the sign. They span 0.01, or 14% of their mean size.", "sites": [{"height_ang": 0.0, "segregation_energy_eV": {"r2SCAN": -0.073, "PBEsol": -0.072, "RPBE": -0.063}, "r2SCAN": {"without_the_guest": {"stacking": "hexagonal", "neighbours_ang": "12 Cu at 2.530", "bader_charge_e": 0.0}, "neighbours_ang": "6 Cu at 2.560, 6 Cu at 2.566", "move_off_the_site_ang": 0.0, "bader_charge_e": -0.75, "segregation_on_the_coarser_mesh_eV": -0.069}}, {"height_ang": -2.07, "segregation_energy_eV": {"r2SCAN": -0.071, "PBEsol": -0.072, "RPBE": -0.06}, "r2SCAN": {"without_the_guest": {"stacking": "cubic", "neighbours_ang": "9 Cu at 2.528, 3 Cu at 2.532", "bader_charge_e": 0.0}, "neighbours_ang": "3 Cu at 2.527, 6 Cu at 2.557, 3 Cu at 2.614", "move_off_the_site_ang": 0.06, "bader_charge_e": -0.75, "segregation_on_the_coarser_mesh_eV": -0.066}}, {"height_ang": -4.13, "segregation_energy_eV": {"r2SCAN": 0.002}, "r2SCAN": {"without_the_guest": {"stacking": "cubic", "neighbours_ang": "12 Cu at 2.528", "bader_charge_e": 0.0}, "neighbours_ang": "9 Cu at 2.556, 3 Cu at 2.583", "move_off_the_site_ang": 0.02, "bader_charge_e": -0.75, "segregation_on_the_coarser_mesh_eV": 0.0}}, {"height_ang": -6.2, "segregation_energy_eV": {"r2SCAN": 0.003}, "r2SCAN": {"without_the_guest": {"stacking": "cubic", "neighbours_ang": "12 Cu at 2.528", "bader_charge_e": 0.0}, "neighbours_ang": "6 Cu at 2.557, 6 Cu at 2.568", "move_off_the_site_ang": 0.0, "bader_charge_e": -0.75, "segregation_on_the_coarser_mesh_eV": -0.008}}, {"height_ang": -8.26, "role": "the reference", "stands_at_eV": 0.0, "r2SCAN": {"without_the_guest": {"stacking": "cubic", "neighbours_ang": "12 Cu at 2.528", "bader_charge_e": 0.0}, "neighbours_ang": "6 Cu at 2.557, 6 Cu at 2.568", "move_off_the_site_ang": 0.0, "bader_charge_e": -0.75}}], "change_in_the_fault's_energy_for_each_percent_of_those_sites_mJ_per_m2": {"about": "It's an estimate for dilute guests spread at random, with no segregation. One part sums the energies on the 5 atomic planes of Cu nearest the fault, and is uncertain by about 0.7, from the reference alone. The other is from the fault's own stress, as each per cent changes the lattice by +0.117%, taken as alike along all axes.", "r2SCAN": -5.9, "its_parts": {"from_the_sites": -6.1, "from_the_lattice": 0.2}}, "relaxation_volume_at_the_reference_from_the_cell's_pressure_r2SCAN_ang3": 4.0, "clean_fault_r2SCAN": {"energy_mJ_per_m2": 24.3, "expansion_along_the_normal_ang": 0.01, "volume_for_each_site_ang3": 11.43}, "perfect_crystal_r2SCAN": {"space_group": "Fm-3m (225)", "unstrained_cell_to_which_the_indices_refer": {"a_ang": 3.576, "b_ang": 3.576, "c_ang": 3.576, "alpha": 90.0, "beta": 90.0, "gamma": 90.0}, "bulk_modulus_at_fixed_shape_and_sites_GPa": 162}, "structures_r2SCAN": {"about": "The atoms are those nearest the guest, in Å from it, with z along the fault's normal.", "cell_ang": [[7.585, -4.379, 0.0], [0.0, 8.759, 0.0], [0.0, 0.0, 33.043]], "at_a_height_of_0.0_ang": ["S 0.000 0.000 0.000", "Cu 1.279 2.218 0.000", "Cu 2.560 -0.001 0.000", "Cu -1.281 -2.216 0.000", "Cu 1.281 -2.216 0.000", "Cu -2.560 -0.001 0.000", "Cu -1.279 2.218 0.000", "Cu -1.278 0.738 -2.099", "Cu -1.278 0.738 2.099", "Cu 0.000 -1.476 -2.099", "Cu 0.000 -1.476 2.099", "Cu 1.278 0.738 -2.099", "Cu 1.278 0.738 2.099", "Cu -2.542 -1.468 -2.088", "Cu -2.542 -1.468 2.088", "Cu 2.542 -1.468 -2.088", "Cu 2.542 -1.468 2.088", "Cu 0.000 2.935 -2.088", "Cu 0.000 2.935 2.088", "Cu 3.791 2.188 0.000", "Cu 0.000 -4.377 0.000", "Cu -3.791 2.188 0.000", "Cu 3.791 0.726 -2.082", "Cu 3.791 0.726 2.082", "Cu -2.524 2.920 -2.082", "Cu -2.524 2.920 2.082", "Cu -1.267 -3.646 -2.082", "Cu -1.267 -3.646 2.082", "Cu 1.267 -3.646 -2.082", "Cu 1.267 -3.646 2.082"], "at_the_reference": ["S 0.000 0.000 0.000", "Cu 1.279 2.215 0.000", "Cu 2.557 0.000 0.000", "Cu -1.279 -2.215 0.000", "Cu 1.279 -2.215 0.000", "Cu -2.557 0.000 0.000", "Cu -1.279 2.215 0.000", "Cu 1.279 0.738 -2.102", "Cu -1.279 -0.738 2.102", "Cu 1.279 -0.738 2.102", "Cu 0.000 -1.476 -2.102", "Cu 0.000 1.476 2.102", "Cu -1.279 0.738 -2.102", "Cu 2.543 1.468 2.087", "Cu -2.543 -1.468 -2.088", "Cu 0.000 -2.936 2.087", "Cu 2.543 -1.468 -2.088", "Cu -2.543 1.468 2.087", "Cu 0.000 2.936 -2.088", "Cu 3.793 2.190 0.000", "Cu 0.000 4.379 0.000", "Cu 3.793 -2.190 0.000", "Cu -3.790 -0.725 2.075", "Cu 2.523 2.920 -2.075", "Cu -2.523 -2.920 2.075", "Cu 3.790 0.725 -2.075", "Cu -1.267 -3.645 -2.075", "Cu 2.523 -2.920 2.075", "Cu 1.267 -3.645 -2.075", "Cu 3.790 -0.725 2.075"]}, "run_times": ["r²SCAN relaxation of the perfect crystal, in the DFT code (1 atoms): 12 s on 8 vCPUs (AMD EPYC).", "r²SCAN relaxation of a fault, with single points of it and of the perfect crystal, in the DFT code, in which at least one calculation stopped for want of memory (16 atoms): 551 s on 16 vCPUs (AMD EPYC).", "a search of a guest's sites and forms on the learned potential PET-MAD (192 atoms): 59 s on 16 vCPUs (AMD EPYC).", "r²SCAN runs of the wide cell without a guest, in the DFT code, 2 runs (192 atoms): 59 to 359 s each on 16 vCPUs (AMD EPYC).", "r²SCAN relaxation and single point of a guest at one site, in the DFT code, 5 runs (192 atoms): 1,386 to 1,712 s each on 16 vCPUs (AMD EPYC).", "PBEsol search for the perfect crystal's volume, in the DFT code (1 atoms): 4 s on 8 vCPUs (AMD EPYC).", "PBEsol single points on r²SCAN's structures, in the DFT code, 3 runs (192 atoms): 483 to 752 s each on 16 vCPUs (AMD EPYC).", "RPBE search for the perfect crystal's volume, in the DFT code (1 atoms): 6 s on 8 vCPUs (AMD EPYC).", "RPBE single points on r²SCAN's structures, in the DFT code, 3 runs (192 atoms): 571 to 960 s each on 16 vCPUs (AMD EPYC)."]}